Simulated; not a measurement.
{"formula": "YFe2Co2B", "space_group": "Cmm2", "property": "Bader charges", "method": {"name": "r²SCAN, with Bader's analysis of the density", "program": "our DFT code", "known_error": "In our tests on over 100 crystals, our DFT code's and VASP's mean charges of an element differed by 0.01 e in the median, and by about 0.3 e at most, in perchlorates, where our DFT code's match a calculation with all the electrons."}, "notes": ["Sites are numbered by element in the order of the structure's list, and are given only where an element's atoms differ by 0.05 e or more.", "A Bader charge is not an oxidation state: in a salt it's usually smaller, and in an alloy it also counts how the atoms share the space.", "Our own script averages the atoms' charges, and gives any maximum of the density on a bond between two like atoms of a non-metal or metalloid to those atoms.", "Electrons between the atoms, as in an electride, count as an atom's unless the density has a maximum there.", "The remaining notes are on the crystal's structure and ground state.", "r²SCAN puts the magnetic metals Cr, Fe and Co too low in energy beside many of their compounds, so one that has been made can seem unstable, most of all where that element is among its competing phases.", "r²SCAN can give a metal moments that are too large, or that the real one lacks, and can choose the wrong order."], "structure": {"cell": {"a": 5.114, "b": 8.755, "c": 6.883}, "sites": [["Y", "2a", 0, 0, 0], ["Y", "2a", 0, 0, 0.4961], ["Fe", "4c", 0.25, 0.25, 0.7154], ["Fe", "4e", 0, 0.3343, 0.0079], ["Co", "2b", 0, 0.5, 0.2893], ["Co", "2b", 0, 0.5, 0.716], ["Co", "4c", 0.25, 0.25, 0.2901], ["B", "4e", 0, 0.3334, 0.4988]], "relaxed_in": "r²SCAN", "starting_structure": "a calculated one, made by putting other elements into a structure from the Materials Project or the Crystallography Open Database and relaxing it with the learned potential PET-OMat"}, "values": {"mean_charges_e": {"Y": 1.66, "Fe": -0.12, "Co": -0.35, "B": -0.72}, "charges_of_unlike_sites_e": {"Co1": -0.32, "Co2": -0.38, "Co3": -0.34}, "mean_basin_volumes_Å3": {"Y": 14.2, "Fe": 13.5, "Co": 13.3, "B": 9.2}}, "ground_state": {"method": "r²SCAN", "program": "our DFT code", "energy_above_hull_meV_per_atom": 90, "magnetic_order": "antiferromagnetic"}, "run_times": {"this_property": ["Our DFT code, r²SCAN single point with Bader charges (24 atoms, 300 k-points, spin-polarised): 2.1 min on 16 vCPUs (AMD EPYC)."]}}